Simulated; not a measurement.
{"formula": "Y2Co5Ni5", "space_group": "Pmmm", "property": "plasma frequency and Fermi velocity", "method": {"name": "r²SCAN", "program": "The DFT code and BoltzTraP2 26.3.1", "known_error": "In our tests on 28 metals, its plasma frequencies missed the measured ones by 13% in the median and were mostly too high, most of all in the magnets Fe and FeSn, at 1.7 and 2.6 times the measured."}, "notes": ["BoltzTraP2 interpolated the bands from 1440 irreducible k-points. The sums over the Fermi surface are at 300 K, without spin–orbit coupling. The plasma frequency is Drude's, unscreened. All electrons are taken to have one mean free path λ, which isn't calculated. Correlations that make electrons heavier are left out.", "These are the figures of the magnetic order that is given, and can change much with that order.", "The remaining notes are on the crystal's structure and ground state.", "r²SCAN puts the magnetic metals Cr, Fe and Co too low in energy beside many of their compounds, so one that has been made can seem unstable, most of all where that element is among its competing phases.", "r²SCAN can give a metal moments that are too large, or that the real one lacks, and can choose the wrong order."], "values": {"plasma_frequency_eV": 3.84, "rms_fermi_velocity_1e5_m_per_s": 3.43, "resistivity_times_mean_free_path_1e-16_ohm_m2": 15.1, "lowest_plasma_frequency_eV": 3.39, "highest_plasma_frequency_eV": 4.15, "resistivity_times_mean_free_path_along_best_axis_1e-16_ohm_m2": 12.9, "resistivity_times_mean_free_path_along_worst_axis_1e-16_ohm_m2": 22.1, "spin_polarisation_of_current_percent": 56}, "structure": {"cell": {"a": 3.978, "b": 4.764, "c": 8.621}, "sites": [["Y", "1a", 0, 0, 0], ["Y", "1g", 0, 0.5, 0.5], ["Co", "1d", 0.5, 0, 0.5], ["Co", "4v", 0.5, 0.2468, 0.2503], ["Ni", "1f", 0.5, 0.5, 0], ["Ni", "2q", 0, 0, 0.3278], ["Ni", "2r", 0, 0.5, 0.1738]], "relaxed_in": "r²SCAN", "starting_structure": "a calculated one from the Alexandria database"}, "ground_state": {"method": "r²SCAN", "program": "dft", "energy_above_hull_meV_per_atom": 40, "magnetic_order": "ferromagnetic"}, "notes_on_the_results": {"notes": ["The plasma frequency is 4.15 eV along a, 3.93 along b and 3.39 along c, with a root mean square of 3.84.", "The resistivity times λ is 12.9 × 10⁻¹⁶ Ω m² along b, 13.1 along a and 22.1 along c, with a harmonic mean of 15.1.", "The mean plasma frequency is 3.39 eV for the majority spin and 1.80 eV for the minority spin, which add in squares. In these sums the two spins have 0.14 and 0.51 states per eV and atom, with root-mean-square velocities of 6.52 and 1.82 × 10⁵ m/s. With one relaxation time, the current's spin polarisation is 56%, in favour of the majority spin."]}, "run_times": {"this_property": ["r²SCAN single point with band energies, 12 runs (12 atoms, 576 k-points, spin-polarised): from 29 s (bands at 92 k-points) to 91 s (bands at 284 k-points) on 16 vCPUs, summing to 11 min.", "BoltzTraP2, band interpolation and Boltzmann transport, 4 runs (12 atoms): from 15 s (21 bands, 567 irreducible k-points) to 24 s (22 bands, 1,440 irreducible k-points) on 4 vCPUs (Intel Xeon), summing to 73 s.", "Together these used 3.1 vCPU-hours."]}}